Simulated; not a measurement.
{"series": "Capture at the (+2/+1) level of v_O in Hf₀.₅Zr₀.₅O₂ in hafnia's polar orthorhombic form, with Hf and Zr in alternate (001) planes, alone and with a neighbouring defect", "what_changes": "the neighbour", "about": "These values are gathered from the members' own records, and the series may have further members that aren't given here. A pair of members is compared in the methods that have both. The methods disagree on it if two put it in opposite orders, each by more than any stated margin, and it's otherwise too close to tell if one is within that margin. Signs are counted likewise. A percentage is null where the mean size is within the margin. Agreement between methods doesn't show that they're right.", "quantities": [{"quantity": "the level above the valence band, in eV", "methods_and_checks": ["DFT, in supercells of 120 to 224 sites, with the screened hybrid HSE06, r²SCAN with 1/ε∞ of exact exchange (DD-r²SCAN), the middle-range hybrid HISS and plain r²SCAN. Each has its own band edges and its own curves, along the line between the two charges' minima. A small v is a vacancy. HSE06's levels passed their lab check, missing 55 measured ones, mostly in Si, Ge and GaN, by 0.13 eV on average (10% of the gap), while HISS's and r²SCAN's failed it. HSE06's differences within a host missed by 0.14 eV, nearly their own mean size, its only three in oxides were about 0.4 eV too shallow, and no gate oxide or silicon nitride was checked."], "members": [{"member": "v_O", "note": "It lies on site 2 of O's 4 kinds (2 Hf and 1 Zr at a mean 2.11 Å in the crystal).", "HSE06": 3.76, "DD-r²SCAN": 4.1, "HISS": 4.39, "r²SCAN": 2.95}, {"member": "v_O–v_O", "note": "It lies on site 2 of O's 4 kinds (2 Hf and 1 Zr at a mean 2.11 Å in the crystal) and site 4 of O's 4 kinds (2 Hf and 2 Zr at a mean 2.19 Å in the crystal). Its own record has further notes.", "HSE06": 3.85, "DD-r²SCAN": 4.18, "HISS": 4.47, "r²SCAN": 3.04}, {"member": "F_O–v_O", "note": "It lies on site 2 of O's 4 kinds (2 Hf and 1 Zr at a mean 2.11 Å in the crystal) and site 4 of O's 4 kinds (2 Hf and 2 Zr at a mean 2.19 Å in the crystal). Its own record has further notes.", "HSE06": 3.66, "DD-r²SCAN": 4.08, "HISS": 4.31, "r²SCAN": 2.9}, {"member": "Mg_Hf–v_O", "note": "It lies on site 2 of O's 4 kinds (2 Hf and 1 Zr at a mean 2.11 Å in the crystal). +1 is never the stable charge. Its own record has further notes.", "HSE06": 1.32, "DD-r²SCAN": 1.4, "HISS": 1.77, "r²SCAN": 0.25}, {"member": "Si_Hf–v_O", "note": "It lies on site 2 of O's 4 kinds (2 Hf and 1 Zr at a mean 2.11 Å in the crystal). +1 is never the stable charge.", "HSE06": 4.21, "DD-r²SCAN": 4.53, "HISS": 4.84, "r²SCAN": 3.38}, {"member": "Sc_Hf–v_O", "note": "It lies on site 2 of O's 4 kinds (2 Hf and 1 Zr at a mean 2.11 Å in the crystal). Its own record has further notes. It's outside the gap in r²SCAN.", "HSE06": 0.43, "DD-r²SCAN": 0.83, "r²SCAN": -0.21}, {"member": "Ga_Hf–v_O", "note": "It lies on site 2 of O's 4 kinds (2 Hf and 1 Zr at a mean 2.11 Å in the crystal). Its own record has further notes. It's outside the gap in r²SCAN.", "HSE06": 0.52, "DD-r²SCAN": 0.94, "HISS": 1.06, "r²SCAN": -0.15}, {"member": "Sr_Hf–v_O", "note": "It lies on site 2 of O's 4 kinds (2 Hf and 1 Zr at a mean 2.11 Å in the crystal). +1 is never the stable charge. Its own record has further notes. Its +2 is a form that was reached from a neighbouring charge, 0.24 eV (4% of the gap) under the search's, and other members may have such a form uncounted.", "HSE06": 1.26, "DD-r²SCAN": 1.43, "HISS": 1.86, "r²SCAN": 0.2}, {"member": "Y_Zr–v_O", "note": "It lies on site 1 of O's 4 kinds (1 Hf and 2 Zr at a mean 2.11 Å in the crystal). Its own record has further notes. It's outside the gap in r²SCAN.", "HSE06": 0.44, "DD-r²SCAN": 0.79, "HISS": 0.87, "r²SCAN": -0.15}, {"member": "La_Hf–v_O", "note": "It lies on site 2 of O's 4 kinds (2 Hf and 1 Zr at a mean 2.11 Å in the crystal). Its own record has further notes. It's outside the gap in r²SCAN.", "HSE06": 0.47, "DD-r²SCAN": 0.86, "HISS": 0.93, "r²SCAN": -0.1}, {"member": "La_Zr–v_O", "note": "It lies on site 1 of O's 4 kinds (1 Hf and 2 Zr at a mean 2.11 Å in the crystal). Its own record has further notes. It's outside the gap in r²SCAN.", "HSE06": 0.45, "DD-r²SCAN": 0.79, "HISS": 0.86, "r²SCAN": -0.13}, {"member": "W_Hf–v_O", "note": "It lies on site 3 of O's 4 kinds (2 Hf and 2 Zr at a mean 2.19 Å in the crystal). Its own record has further notes.", "HSE06": 3.39, "DD-r²SCAN": 3.7, "HISS": 3.92, "r²SCAN": 2.69}]}, {"quantity": "the mean of the two charges' relaxation energies, in eV", "methods_and_checks": ["DFT, in supercells of 120 to 224 sites, with the screened hybrid HSE06, r²SCAN with 1/ε∞ of exact exchange (DD-r²SCAN), the middle-range hybrid HISS and plain r²SCAN. Each has its own band edges and its own curves, along the line between the two charges' minima. A small v is a vacancy. These missed their lab check: 20 in HSE06, mostly in GaN, were too large by 0.17 eV on average (53% of their mean), as an offset and not a factor, though changes within a host were good to 28%."], "members": [{"member": "v_O", "note": "It lies on site 2 of O's 4 kinds (2 Hf and 1 Zr at a mean 2.11 Å in the crystal).", "HSE06": 1.17, "DD-r²SCAN": 1.21, "HISS": 1.27, "r²SCAN": 1.09}, {"member": "v_O–v_O", "note": "It lies on site 2 of O's 4 kinds (2 Hf and 1 Zr at a mean 2.11 Å in the crystal) and site 4 of O's 4 kinds (2 Hf and 2 Zr at a mean 2.19 Å in the crystal). Its own record has further notes.", "HSE06": 1.19, "DD-r²SCAN": 1.23, "HISS": 1.29, "r²SCAN": 1.12}, {"member": "F_O–v_O", "note": "It lies on site 2 of O's 4 kinds (2 Hf and 1 Zr at a mean 2.11 Å in the crystal) and site 4 of O's 4 kinds (2 Hf and 2 Zr at a mean 2.19 Å in the crystal). Its own record has further notes.", "DD-r²SCAN": 1.0, "HISS": 1.05, "r²SCAN": 0.9}, {"member": "Mg_Hf–v_O", "note": "It lies on site 2 of O's 4 kinds (2 Hf and 1 Zr at a mean 2.11 Å in the crystal). +1 is never the stable charge. Its own record has further notes. HSE06's, DD-r²SCAN's and r²SCAN's rest on an extended curve.", "HSE06": 3.58, "DD-r²SCAN": 3.71, "HISS": 4.05}, {"member": "Si_Hf–v_O", "note": "It lies on site 2 of O's 4 kinds (2 Hf and 1 Zr at a mean 2.11 Å in the crystal). +1 is never the stable charge. r²SCAN's rests on an extended curve.", "HSE06": 1.21, "DD-r²SCAN": 1.27, "HISS": 1.33, "r²SCAN": 1.12}, {"member": "Sc_Hf–v_O", "note": "It lies on site 2 of O's 4 kinds (2 Hf and 1 Zr at a mean 2.11 Å in the crystal). Its own record has further notes. HSE06's, DD-r²SCAN's and r²SCAN's rest on an extended curve.", "HSE06": 1.22, "DD-r²SCAN": 1.32, "HISS": 1.44}, {"member": "Ga_Hf–v_O", "note": "It lies on site 2 of O's 4 kinds (2 Hf and 1 Zr at a mean 2.11 Å in the crystal). Its own record has further notes. HSE06's, DD-r²SCAN's and r²SCAN's rest on an extended curve.", "HSE06": 1.3, "DD-r²SCAN": 1.41, "HISS": 1.54}, {"member": "Sr_Hf–v_O", "note": "It lies on site 2 of O's 4 kinds (2 Hf and 1 Zr at a mean 2.11 Å in the crystal). +1 is never the stable charge. Its own record has further notes. Its +2 is a form that was reached from a neighbouring charge, 0.24 eV (4% of the gap) under the search's, and other members may have such a form uncounted. HSE06's and DD-r²SCAN's rest on an extended curve. In r²SCAN the relaxation energy of Sr_Hf–v_O(+2) is from a calculated point that the curves leave out, where the carrier has partly spread.", "HSE06": 3.25, "DD-r²SCAN": 3.36, "HISS": 3.6}, {"member": "Y_Zr–v_O", "note": "It lies on site 1 of O's 4 kinds (1 Hf and 2 Zr at a mean 2.11 Å in the crystal). Its own record has further notes. HSE06's, DD-r²SCAN's, HISS's and r²SCAN's rest on an extended curve.", "HSE06": 1.26, "DD-r²SCAN": 1.29, "HISS": 1.41}, {"member": "La_Hf–v_O", "note": "It lies on site 2 of O's 4 kinds (2 Hf and 1 Zr at a mean 2.11 Å in the crystal). Its own record has further notes. HSE06's, DD-r²SCAN's, HISS's and r²SCAN's rest on an extended curve.", "HSE06": 1.31, "DD-r²SCAN": 1.3, "HISS": 1.42}, {"member": "La_Zr–v_O", "note": "It lies on site 1 of O's 4 kinds (1 Hf and 2 Zr at a mean 2.11 Å in the crystal). Its own record has further notes. HSE06's, DD-r²SCAN's, HISS's and r²SCAN's rest on an extended curve.", "HSE06": 1.26, "DD-r²SCAN": 1.29, "HISS": 1.41}, {"member": "W_Hf–v_O", "note": "It lies on site 3 of O's 4 kinds (2 Hf and 2 Zr at a mean 2.19 Å in the crystal). Its own record has further notes.", "HSE06": 0.85, "DD-r²SCAN": 0.88, "HISS": 0.94, "r²SCAN": 0.78}]}, {"quantity": "the classical barrier to capturing an electron, in eV, where the level is in the gap and the curves give one under 2.5", "methods_and_checks": ["DFT, in supercells of 120 to 224 sites, with the screened hybrid HSE06, r²SCAN with 1/ε∞ of exact exchange (DD-r²SCAN), the middle-range hybrid HISS and plain r²SCAN. Each has its own band edges and its own curves, along the line between the two charges' minima. A small v is a vacancy. These missed their lab check: half of 16 in HSE06 were 0.12 to 2.3 eV where the measured activation energy is under 0.09, so a high one doesn't show that the real capture is slow."], "members": [{"member": "v_O", "note": "It lies on site 2 of O's 4 kinds (2 Hf and 1 Zr at a mean 2.11 Å in the crystal). HSE06's, DD-r²SCAN's and r²SCAN's rest on an extended curve.", "r²SCAN": 0.05}, {"member": "v_O–v_O", "note": "It lies on site 2 of O's 4 kinds (2 Hf and 1 Zr at a mean 2.11 Å in the crystal) and site 4 of O's 4 kinds (2 Hf and 2 Zr at a mean 2.19 Å in the crystal). Its own record has further notes. HSE06's, DD-r²SCAN's, HISS's and r²SCAN's rest on an extended curve.", "HSE06": 0.09, "r²SCAN": 0.03}, {"member": "F_O–v_O", "note": "It lies on site 2 of O's 4 kinds (2 Hf and 1 Zr at a mean 2.11 Å in the crystal) and site 4 of O's 4 kinds (2 Hf and 2 Zr at a mean 2.19 Å in the crystal). Its own record has further notes."}, {"member": "Mg_Hf–v_O", "note": "It lies on site 2 of O's 4 kinds (2 Hf and 1 Zr at a mean 2.11 Å in the crystal). +1 is never the stable charge. Its own record has further notes. HSE06's, HISS's and r²SCAN's rest on an extended curve.", "HSE06": 0.0, "HISS": 0.01, "r²SCAN": 0.0}, {"member": "Si_Hf–v_O", "note": "It lies on site 2 of O's 4 kinds (2 Hf and 1 Zr at a mean 2.11 Å in the crystal). +1 is never the stable charge. HSE06's, DD-r²SCAN's, HISS's and r²SCAN's rest on an extended curve.", "HSE06": 0.02, "DD-r²SCAN": 0.08, "HISS": 0.03, "r²SCAN": 0.0}, {"member": "Sc_Hf–v_O", "note": "It lies on site 2 of O's 4 kinds (2 Hf and 1 Zr at a mean 2.11 Å in the crystal). Its own record has further notes. HSE06's is over 2.5."}, {"member": "Ga_Hf–v_O", "note": "It lies on site 2 of O's 4 kinds (2 Hf and 1 Zr at a mean 2.11 Å in the crystal). Its own record has further notes. HSE06's is over 2.5."}, {"member": "Sr_Hf–v_O", "note": "It lies on site 2 of O's 4 kinds (2 Hf and 1 Zr at a mean 2.11 Å in the crystal). +1 is never the stable charge. Its own record has further notes. Its +2 is a form that was reached from a neighbouring charge, 0.24 eV (4% of the gap) under the search's, and other members may have such a form uncounted. HSE06's, HISS's and r²SCAN's rest on an extended curve.", "HSE06": 0.01, "HISS": 0.0, "r²SCAN": 0.04}, {"member": "Y_Zr–v_O", "note": "It lies on site 1 of O's 4 kinds (1 Hf and 2 Zr at a mean 2.11 Å in the crystal). Its own record has further notes."}, {"member": "La_Hf–v_O", "note": "It lies on site 2 of O's 4 kinds (2 Hf and 1 Zr at a mean 2.11 Å in the crystal). Its own record has further notes. HSE06's rests on an extended curve."}, {"member": "La_Zr–v_O", "note": "It lies on site 1 of O's 4 kinds (1 Hf and 2 Zr at a mean 2.11 Å in the crystal). Its own record has further notes."}, {"member": "W_Hf–v_O", "note": "It lies on site 3 of O's 4 kinds (2 Hf and 2 Zr at a mean 2.19 Å in the crystal). Its own record has further notes. r²SCAN's rests on an extended curve."}]}, {"quantity": "the classical barrier to capturing a hole, in eV, where the level is in the gap and the curves give one under 2.5", "methods_and_checks": ["DFT, in supercells of 120 to 224 sites, with the screened hybrid HSE06, r²SCAN with 1/ε∞ of exact exchange (DD-r²SCAN), the middle-range hybrid HISS and plain r²SCAN. Each has its own band edges and its own curves, along the line between the two charges' minima. A small v is a vacancy. These missed their lab check: half of 16 in HSE06 were 0.12 to 2.3 eV where the measured activation energy is under 0.09, so a high one doesn't show that the real capture is slow."], "members": [{"member": "v_O", "note": "It lies on site 2 of O's 4 kinds (2 Hf and 1 Zr at a mean 2.11 Å in the crystal)."}, {"member": "v_O–v_O", "note": "It lies on site 2 of O's 4 kinds (2 Hf and 1 Zr at a mean 2.11 Å in the crystal) and site 4 of O's 4 kinds (2 Hf and 2 Zr at a mean 2.19 Å in the crystal). Its own record has further notes. HSE06's is 1.6 to over 2.5, by where the extension begins. In HSE06 the range of the hole's barrier includes an extension from a point at which two orbitals seem to mix, which tends to be too high."}, {"member": "F_O–v_O", "note": "It lies on site 2 of O's 4 kinds (2 Hf and 1 Zr at a mean 2.11 Å in the crystal) and site 4 of O's 4 kinds (2 Hf and 2 Zr at a mean 2.19 Å in the crystal). Its own record has further notes."}, {"member": "Mg_Hf–v_O", "note": "It lies on site 2 of O's 4 kinds (2 Hf and 1 Zr at a mean 2.11 Å in the crystal). +1 is never the stable charge. Its own record has further notes."}, {"member": "Si_Hf–v_O", "note": "It lies on site 2 of O's 4 kinds (2 Hf and 1 Zr at a mean 2.11 Å in the crystal). +1 is never the stable charge."}, {"member": "Sc_Hf–v_O", "note": "It lies on site 2 of O's 4 kinds (2 Hf and 1 Zr at a mean 2.11 Å in the crystal). Its own record has further notes. DD-r²SCAN's rests on an extended curve.", "DD-r²SCAN": 0.04, "HISS": 0.04}, {"member": "Ga_Hf–v_O", "note": "It lies on site 2 of O's 4 kinds (2 Hf and 1 Zr at a mean 2.11 Å in the crystal). Its own record has further notes. DD-r²SCAN's rests on an extended curve.", "DD-r²SCAN": 0.03, "HISS": 0.04}, {"member": "Sr_Hf–v_O", "note": "It lies on site 2 of O's 4 kinds (2 Hf and 1 Zr at a mean 2.11 Å in the crystal). +1 is never the stable charge. Its own record has further notes. Its +2 is a form that was reached from a neighbouring charge, 0.24 eV (4% of the gap) under the search's, and other members may have such a form uncounted."}, {"member": "Y_Zr–v_O", "note": "It lies on site 1 of O's 4 kinds (1 Hf and 2 Zr at a mean 2.11 Å in the crystal). Its own record has further notes. DD-r²SCAN's and HISS's rest on an extended curve.", "DD-r²SCAN": 0.04, "HISS": 0.05}, {"member": "La_Hf–v_O", "note": "It lies on site 2 of O's 4 kinds (2 Hf and 1 Zr at a mean 2.11 Å in the crystal). Its own record has further notes. HSE06's, DD-r²SCAN's and HISS's rest on an extended curve.", "DD-r²SCAN": 0.03, "HISS": 0.04}, {"member": "La_Zr–v_O", "note": "It lies on site 1 of O's 4 kinds (1 Hf and 2 Zr at a mean 2.11 Å in the crystal). Its own record has further notes. DD-r²SCAN's and HISS's rest on an extended curve.", "DD-r²SCAN": 0.03, "HISS": 0.05}, {"member": "W_Hf–v_O", "note": "It lies on site 3 of O's 4 kinds (2 Hf and 2 Zr at a mean 2.19 Å in the crystal). Its own record has further notes."}]}]}